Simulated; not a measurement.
{"subject": "Diffusion of one Co adatom on Co(0001) with a quarter monolayer of S", "series": ["Adatoms on Co(0001) with a quarter monolayer of S, in which the adatom changes", "Co adatoms on Co(0001), with a quarter monolayer of an adsorbate, in which the adsorbate changes"], "substrate": "The cell has Co₆₄S₄ and one adatom, in 10.06 × 10.06 Å at 60°, and is 23.6 Å high. It was cut from the hcp crystal (a = 2.516 Å in RPBE, and r²SCAN+rVV10's c/a of 1.626), with close-packed rows along x, and its lowest 32 atoms are held. The added element's arrangement is a chosen model, p(2×2) and begun in the hcp hollows, and wasn't compared with others, such as mixed, clustered or misfitted ones. In RPBE the slab's moments of over 0.3 μB are all parallel. The clean slab was relaxed in each semilocal method, also from one random shake, which found nothing lower by over 0.02 eV. No other reconstruction was tried, whatever the real face does.", "method": {"RPBE": "Plane-wave PAW in the DFT code, with a cutoff of 420 eV (the middle of a smooth one), 3 × 3 k-points centred on Γ, Gaussian smearing of 0.15 eV extrapolated to zero, and a dipole correction. Spin is collinear, with a free moment. Each site and saddle is converged to 0.03 eV/Å on DFT's own forces, and each saddle's DFT curvature along its path is negative or nearly zero, unless a doubt says otherwise. Forces had an SCF tolerance of 1e-6 eV an atom, which is looser than the default. Each energy had the default, and the program's search for lower electronic states. In a magnetic slab that search keeps the order of the slab's moments.", "r²SCAN+rVV10": "Converged in the same way at its own lattice constant (-2.1%), with a cutoff of 510 eV. Its points began at RPBE's, and it had no search of its own for other sites or paths.", "search": "The learned potential PET-OMat-S v1.0.0, corrected to this case's 22 RPBE points, proposed the structures. From 9 unlike places it found 3 sites and traced 7 paths between sites. Exchange with the surface's atoms isn't covered. Every energy here is DFT's, but which sites a saddle joins, and the stability of each point in other directions, rest on that corrected potential.", "left_out": "The energies have no zero-point or thermal part, and no spin–orbit coupling. The cell is neutral, and the surface has no defects but those named."}, "known_errors": ["No measurement on a strained, capped, alloyed or partly covered metal was compared. Against 87 measured barriers on flat faces, mostly of metals, r²SCAN+rVV10's median error is 26% (0.08 eV), more often too high than too low, which misses our mark of 20%. Between cases that share an adatom or a substrate and differ by over 0.1 eV, it has the right order in 169 of 186 pairs, with a mean error of 47% of the mean difference. The measurements have errors too, and those of different laboratories sometimes differ severalfold. On the 67 that all three have, the median errors are 25% in r²SCAN+rVV10, 26% in PBEsol and 19% in RPBE.", "Against 26 measured adsorption energies of metal atoms, nearly all on metals, r²SCAN+rVV10's median error is 26% (0.53 eV; always guessing the measured median gives 15%), and it binds too strongly in 21. That misses our mark of 10%.", "A harder search from other starts, begun on another potential, was made for 24 random cases of this sort. It changed none of 31 barriers by over 0.03 eV, and 2 more had a value in only one of the searches. Rearranged structures are only met by chance, and it met one over 0.1 eV below the usual search's lowest in 1 of those cases. In one its lowest site was 1.6 eV (20%) higher.", "In 15 random cases on flat metals, two more layers with a finer k-mesh and more vacuum changed barriers by a mean of 0.01 eV (2% of their mean size) and at most 0.03 eV, and adsorption energies by a mean of 0.04 eV (1% or less of their mean size) and at most 0.14 eV. In 1 case the larger cell gave no barrier. In one more the two cells' lowest sites were unlike structures, 2.8 eV apart.", "In 11 random cases on flat metals, a wider cell changed barriers by a mean of 0.01 eV (3% of their mean size) and at most 0.07 eV, and adsorption energies by a mean of 0.04 eV (1% of their mean size) and at most 0.11 eV. In one more the two cells' lowest sites were unlike structures, 1.1 eV apart."], "meanings": "An adsorption energy is from the clean slab and the free atom, and is negative where the atom binds. A barrier for hopping is the highest saddle on the lowest route that was found from the adatom's lowest site to a copy of it, less that site's energy. A structure counts as rearranged, and not as a site, if an atom of the slab has left its place, or if the adatom lies over 2 Å below where it would touch the slab from above (by covalent radii). The capping S isn't counted in that height, so a site may lie between the caps or under them. At a site the S may have moved to the next hollow, but not off the slab.", "energies_eV": {"barrier for hopping, in the easiest direction": {"RPBE": 0.569, "r²SCAN+rVV10": 0.46}, "adsorption energy": {"RPBE": -3.756, "r²SCAN+rVV10": -4.557}}, "rates_per_second": {"about": "At 25, 100, 250 and 400 °C, for crossing one copy of that saddle from the site that its barrier counts from, by transition-state theory with no tunnelling or recrossing. Every method takes RPBE's prefactors, which treat the adatom alone, on a held slab, as a quantum harmonic oscillator. The prefactors haven't been checked against measurements, and an error of 0.1 eV in a barrier changes a rate 49-fold at 25 °C and 5.6-fold at 400 °C.", "hopping, in the easiest direction": {"prefactor": "6.5e12, 6.4e12, 6.3e12, 6.3e12 (from vibrations of 3.6, 6.2 and 6.2 THz at the site, and 3.7 and 6.0 THz across the saddle)", "RPBE": "1.6e3, 1.3e5, 2.1e7, 3.5e8", "r²SCAN+rVV10": "1.1e5, 3.9e6, 2.4e8, 2.3e9"}}, "routes_in_RPBE": {"barrier for hopping, in the easiest direction": "Routes of this height span the whole plane. On the corrected potential one of them has 3 moves, of 2.1, 0.2 and 2.8 Å, and advances by (2.5, -4.3) Å. A move of under 0.3 Å is the surface's own rearrangement, such as a dimer's flip."}, "sites_and_saddles_in_RPBE": {"lowest site": {"place": "an hcp hollow (above an atom of the second layer)", "nearest_neighbours_A": "2 S at 2.29, 1 Co at 2.30, 2 Co at 2.40", "height_over_the_clean_slab's_outermost_atom_A": 0.17, "most_displaced_atom_of_the_slab": "S, by 0.28 Å", "adatom's_Bader_charge_e": 0.44, "adatom's_Hirshfeld_moment_muB_along_the_top_layer's": 1.87, "change_in_the_work_function_eV": -0.37, "atoms_around_the_adatom_A": "Co 0.00 0.00 0.00; S -1.24 -1.92 -0.01; S 1.04 2.04 -0.01; Co 1.16 -0.68 -1.86; Co -0.21 1.55 -1.82; Co -1.45 -0.60 -1.82; Co 2.40 1.49 -1.74; Co -0.09 -2.83 -1.74; Co -2.65 1.52 -1.78; Co -0.14 0.08 -3.80; Co 3.65 -0.62 -1.78; Co 2.36 -2.85 -1.78"}, "saddle of the hop": {"energy_over_the_lowest_site_eV": 0.569, "place": "0.4 Å from an fcc hollow (above no atom of the second layer)", "nearest_neighbours_A": "1 Co at 2.27, 1 S at 2.35, 2 Co at 2.45", "height_over_the_clean_slab's_outermost_atom_A": 0.23, "most_displaced_atom_of_the_slab": "S, by 0.19 Å", "adatom's_Bader_charge_e": 0.45, "adatom's_Hirshfeld_moment_muB_along_the_top_layer's": 2.09, "change_in_the_work_function_eV": -0.51, "adatom's_rough_share_of_the_motion_along_the_path": 0.84, "atoms_around_the_adatom_A": "Co 0.00 0.00 0.00; Co -0.93 0.54 -2.00; S -2.03 1.17 -0.13; Co 0.35 -1.60 -1.81; Co 1.57 0.49 -1.81; S 2.83 1.24 -0.18; S 0.34 -3.08 -0.18; Co 0.34 2.70 -1.89; Co -2.17 -1.65 -1.89; Co 2.86 -1.65 -1.90; Co -2.16 2.73 -1.80; Co -3.45 0.51 -1.80; Co 0.36 1.26 -3.87; Co -0.91 -0.94 -3.87"}, "other site 1": {"energy_over_the_lowest_site_eV": 0.235, "nearest_neighbours_A": "1 Co at 2.30, 2 S at 2.35, 2 Co at 2.48", "height_over_the_clean_slab's_outermost_atom_A": 0.23, "most_displaced_atom_of_the_slab": "S, by 1.43 Å, with its neighbours 2 Co at 2.23, 1 Co at 2.29, 1 Co at 2.64 Å", "adatom's_Bader_charge_e": 0.54, "adatom's_Hirshfeld_moment_muB_along_the_top_layer's": 1.96, "change_in_the_work_function_eV": -0.38, "atoms_around_the_adatom_A": "Co 0.00 0.00 0.00; Co -1.05 -0.61 -1.96; S -0.88 2.18 -0.08; S 1.44 -1.85 -0.08; Co 0.32 1.60 -1.87; Co 1.54 -0.52 -1.87; S -2.28 -1.32 -0.16; Co -2.28 1.60 -1.80; Co 0.24 -2.78 -1.80; Co 2.76 1.59 -1.83; Co 0.25 0.14 -3.87; Co -3.55 -0.59 -1.83; Co -2.28 -2.79 -1.83"}}, "clean_surface": {"work_function_eV": {"RPBE": 5.25, "r²SCAN+rVV10": 5.56}, "largest_Hirshfeld_moment_of_an_atom_muB": {"RPBE": 1.84, "r²SCAN+rVV10": 1.92}}, "free_atom": {"moment_muB": {"RPBE": 3.0, "r²SCAN+rVV10": 3.0}}, "run_times": ["r²SCAN+rVV10 relaxation of a bulk metal in the DFT code (2 atoms): 14 s on 8 vCPUs (AMD EPYC).", "r²SCAN+rVV10 relaxation of a clean slab (68 atoms): 347 s on 16 vCPUs (AMD EPYC).", "RPBE relaxation of a bulk metal in the DFT code (2 atoms): 13 s on 8 vCPUs (AMD EPYC).", "RPBE relaxation of a clean slab, 2 runs (68 atoms): 38 to 259 s each on 16 vCPUs (AMD EPYC).", "search for sites and paths on the learned potential PET-OMat-S v1.0.0 (69 atoms): 311 s on 8 vCPUs (AMD EPYC).", "RPBE single points that steer the search in the DFT code, 6 runs (69 atoms): 104 to 290 s each on 16 vCPUs (AMD EPYC, Intel Xeon, Intel Xeon 6975P-C, Intel Xeon Platinum 8375C).", "search for sites and paths on the learned potential PET-OMat-S v1.0.0, corrected to the DFT points so far, 2 runs (69 atoms): 164 to 326 s each on 8 vCPUs (AMD EPYC, Intel Xeon).", "RPBE points that settle a minimum, and its search for lower states, in the DFT code, 2 runs (69 atoms): 316 to 422 s each on 16 vCPUs (AMD EPYC 9755, Intel Xeon 6975P-C).", "RPBE points that settle a saddle, and its search for lower states, in the DFT code, 2 runs (69 atoms): 377 to 717 s each on 16 vCPUs (AMD EPYC, AMD EPYC 9755).", "RPBE single point of a clean slab, with the search for lower states, in the DFT code (68 atoms): 495 s on 16 vCPUs (Intel Xeon).", "RPBE states of a free atom in the DFT code (1 atoms): 30 s on 8 vCPUs (AMD EPYC).", "RPBE single points for the adatom's vibrations in the DFT code, 2 runs (69 atoms): 261 to 376 s each on 16 vCPUs (AMD EPYC, Intel Xeon 6975P-C).", "r²SCAN+rVV10 single point of a clean slab, with the search for lower states, in the DFT code (68 atoms): 328 s on 16 vCPUs (AMD EPYC).", "r²SCAN+rVV10 states of a free atom in the DFT code (1 atoms): 152 s on 8 vCPUs (AMD EPYC).", "r²SCAN+rVV10 points that settle a minimum, and its search for lower states, in the DFT code, 2 runs (69 atoms): 658 to 1,428 s each on 16 vCPUs (AMD EPYC, Intel Xeon).", "r²SCAN+rVV10 points that settle a saddle, and its search for lower states, in the DFT code, 2 runs (69 atoms): 1,326 to 2,007 s each on 16 vCPUs (AMD EPYC, Intel Xeon)."]}